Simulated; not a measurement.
{"fragment": "Ru(Me-amd)2(CO)", "formula": "RuC9H18N4O", "abbreviations": {"Me-amd": "N,N'-dimethylacetamidinate, C4H9N2"}, "face": "Ru(10-11)", "about": "Part of a network of reactions for the thermal atomic layer deposition of Ru on itself. The slab was cut from the crystal at rev-vdW-DF2's lattice (a = 2.711, c = 4.276 Å), and is 6.5 Å thick, with its lowest 50% of atoms held. In rev-vdW-DF2 its surface energy is 10% above that of the lowest face that was tried, (0001). In rev-vdW-DF2's tests of this slab with Cl, CO and an adatom, a finer k-mesh than the energies' moved an energy of adsorption by up to 0.02 eV (1.0%), a wider cell (where the site was the same) by 0.008 eV (0.4%), and more held layers by 0.09 eV (4.8%), where the percentages are of those energies' mean size.", "method": "Plane-wave PAW DFT. rev-vdW-DF2 made the structures and vibrations, from starts that learned potentials proposed, and r²SCAN+rVV10, optB88-vdW and RPBE are single points on those structures. optB88-vdW is close kin to rev-vdW-DF2, so their agreement shows little, and RPBE has no dispersion, so it binds large fragments too weakly. A star marks what is adsorbed. Each fragment is alone in its cell on a clean face, where a film that grows is crowded and rough. Energies are electronic, with no zero-point energy unless they say so. The slab is Ru96, with its lowest 48 atoms held, in a cell of 1.59 nm² by 25 Å, with a dipole correction. Its k-mesh is 2×2 shifted for structures and 2×2 shifted for energies, which are extrapolated from a Gaussian smearing of 0.2 eV. Each energy had a search for lower electronic states. rev-vdW-DF2's also tested for a magnet, and the other methods have spin only where it found one. Free molecules and solids were relaxed in rev-vdW-DF2 too, in cells and meshes of their own, and each method has one cutoff for them and the slab. Atoms count as bonded within 1.22 times the sum of their covalent radii plus 0.1 Å, and hollows of different stacking aren't told apart. Wavenumbers are with the slab held still, so by the reduced mass the stretch of a bond to one of its atoms is too low, by up to about half where that atom is much the lighter.", "search": "The learned potential PET-MAD relaxed 112 starts, which were made by docking it at random sites. It then tried 96 changes to the lowest. Another learned potential relaxed 144 more starts. DFT relaxed 4 of the proposed structures.", "known_errors": ["Against 9 binding energies of H, O and small molecules on Ru, Rh and Ir, derived from measurements, the mean absolute error was 0.33 eV (29% of the mean size) in rev-vdW-DF2, 0.49 (43%) in r²SCAN+rVV10, 0.33 (29%) in optB88-vdW and 0.29 (25%) in RPBE. In rev-vdW-DF2, all of them were too strong. RPBE's error is mostly that of NH₃ and two alkanes, which it binds too weakly or not at all. In rev-vdW-DF2, 7 differences between them of over 0.2 eV (0.61 on average) were 25% off, and 100% had the right sign. So rev-vdW-DF2 missed our pass mark (0.2 eV and 25%, with differences under 50% off and 85% right in sign). Trends between faces are barely tested. No measured case had a halogen, a precursor or a large ligand, or was on Mo or a compound.", "In all 26 whole reactions that were checked against tabulated enthalpies (of metal halides, carbonyls and RuO₄), all four methods put the way from the gaseous precursor to the film too far uphill, by a mean 1.6 to 1.9 eV a molecule (47% to 57% of the mean size). Their spread doesn't show this error, and how it's shared among the steps is unknown.", "A random 75 early fragments were searched again, about three times as hard and from another seed. In rev-vdW-DF2 that found a state over 0.1 eV lower (3% of a mean formation energy) in 6 of them, by at most 0.8 eV. The larger ones among them had had about 50 to 65 starts on PET-MAD, where later ones have 112."], "first_starts_that_became_something_else_on_PET-MAD": {"Ru(Me-amd)2* + CO*": 6, "Ru(CH3NC(CH3)N(CH3)CO)(Me-amd)*": 2}, "formation_energy_eV": {"reaction": "Ru(solid) + 9 CH4(g) + 4 NH3(g) + H2O(g) → Ru(Me-amd)2(CO)* + 16 H2(g)", "rev-vdW-DF2": 6.26, "r²SCAN+rVV10": 7.09, "optB88-vdW": 6.03, "RPBE": 11.8, "range": "5.77 eV, 74% of their mean size (1.06 eV without RPBE)", "signs": "agree"}, "in_rev-vdW-DF2": {"bonded": "Ru to 4 Ru; N to 1 Ru (×4); C to 1 Ru (×2)", "bonds_to_the_slab_Å": {"Ru1–Ru(s)": [2.59, 2.61, 2.78, 2.79], "N6–Ru(s)": [2.07], "N12–Ru(s)": [2.17], "N21–Ru(s)": [2.06], "C22–Ru(s)": [2.22], "N27–Ru(s)": [2.02], "C32–Ru(s)": [1.98]}, "own_bonds_Å": {"C2–N6": 1.47, "N6–C7": 1.31, "C7–C8": 1.51, "Ru1–N12": 2.12, "C7–N12": 1.41, "N12–C13": 1.49, "Ru1–N21": 2.16, "C17–N21": 1.46, "N21–C22": 1.48, "C22–C23": 1.52, "Ru1–N27": 2.06, "C22–N27": 1.48, "N27–C28": 1.46, "Ru1–C32": 2.08, "C32–O33": 1.2}, "bader_charge_e": -0.9, "bader_charges_e": {"Ru1": 0.63, "C2": 0.3, "N6": -1.1, "C7": 0.95, "C8": 0.02, "N12": -1.01, "C13": 0.28, "C17": 0.32, "N21": -0.96, "C22": 0.43, "C23": 0.01, "N27": -0.96, "C28": 0.32, "C32": 0.65, "O33": -1.12}, "work_function_eV": {"clean": 5.2, "with_it": 3.85}, "d_band_centre_of_the_bonded_atoms_when_clean_eV": -1.38, "largest_move_of_a_slab_atom_Å": 0.15, "wavenumbers_cm-1": "57 90 94 101 109 123 130 146 154 158 165 167 188 196 214 229 233 246 254 263 282 294 300 324 346 350 359 369 377 390 405 431 434 452 524 531 546 560 625 628 725 793 815 948 988 1000 1002 1010 1064 1070 1070 1075 1078 1083 1096 1105 1124 1125 1132 1191 1252 1338 1346 1375 1377 1381 1382 1402 1404 1406 1411 1416 1420 1423 1431 1433 1438 1444 1455 1528 1688 2883 2887 2890 2897 2915 2939 2940 2955 2956 2973 2985 2997 3010 3016 3020 3027 3031 3058", "poses_and_their_eV_above_it_on_the_structures_mesh": [["Ru to 4 Ru; N to 1 Ru (×4); C to 1 Ru (×2)", 0.0], ["Ru to 4 Ru; N to 1 Ru (×4); C to 1 Ru (×2)", 0.07], ["Ru to 4 Ru; N to 2 Ru; C to 1 Ru; N to 1 Ru (×3)", 0.14], ["Ru to 4 Ru; N to 1 Ru (×4); C to 1 Ru (×2)", 0.15]], "structure_Å": "Ru1 0.00 0.00 1.79; C2 3.23 -3.31 2.92; H3 3.89 -3.05 3.76; H4 2.31 -3.78 3.31; H5 3.74 -4.03 2.27; N6 2.88 -2.12 2.12; C7 2.49 -1.05 2.76; C8 2.43 -1.01 4.26; H9 1.98 -1.94 4.63; H10 3.43 -0.92 4.71; H11 1.82 -0.18 4.62; N12 2.11 0.10 2.04; C13 2.60 1.34 2.69; H14 2.41 2.18 2.01; H15 3.69 1.28 2.84; H16 2.11 1.54 3.65; C17 -0.28 3.16 2.90; H18 0.79 3.37 2.81; H19 -0.52 2.92 3.95; H20 -0.82 4.08 2.62; N21 -0.64 2.05 2.02; C22 -2.09 1.74 1.90; C23 -3.03 2.41 2.88; H24 -2.76 2.20 3.93; H25 -4.06 2.07 2.70; H26 -3.02 3.50 2.73; N27 -2.04 0.26 1.96; C28 -2.85 -0.45 2.94; H29 -2.67 -1.53 2.84; H30 -2.58 -0.14 3.97; H31 -3.92 -0.26 2.78; C32 -0.05 -2.08 1.80; O33 -0.21 -2.68 2.83; Ru(s) 2.00 0.14 -0.13; Ru(s) 0.20 -2.00 -0.15; Ru(s) -1.89 -0.33 0.03; Ru(s) -0.02 1.93 0.06; Ru(s) 2.87 -2.38 0.07; Ru(s) -2.63 2.20 -0.20"}, "run_times": ["a search for a fragment's poses with the learned potential PET-MAD (129 atoms): 1,274 s on 16 vCPUs (AMD EPYC).", "relaxations with a learned potential, and not DFT (129 atoms): 48 s on one shared H100.", "rev-vdW-DF2 relaxation of a slab, 5 runs (96 to 129 atoms): 107 to 585 s each on 16 vCPUs (AMD EPYC, Intel Xeon).", "rev-vdW-DF2 single point on a slab, with a search for lower electronic states, 3 runs (96 to 129 atoms): 45 to 704 s each on 16 vCPUs (AMD EPYC, Intel Xeon).", "r²SCAN+rVV10 single point on a slab, with a search for lower electronic states, 2 runs (96 to 129 atoms): 422 to 469 s each on 16 vCPUs (Intel Xeon).", "optB88-vdW single point on a slab, with a search for lower electronic states, 2 runs (96 to 129 atoms): 58 to 199 s each on 16 vCPUs (AMD EPYC, Intel Xeon).", "RPBE single point on a slab, with a search for lower electronic states, 2 runs (96 to 129 atoms): 39 to 138 s each on 16 vCPUs (AMD EPYC, Intel Xeon).", "rev-vdW-DF2 force constants of an adsorbate by finite differences in the DFT code, 6 runs (129 atoms): 1,169 to 5,051 s each on 16 vCPUs (AMD EPYC, Intel Xeon)."]}